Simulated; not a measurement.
{"formula": "Sr2FeGeN", "space_group": "P2_1/m", "property": "altermagnetism and spin splitting", "method": {"name": "r²SCAN", "program": "dft", "known_error": "Its classing of a given order agreed with a second analysis for all 137 antiferromagnets in our tests, so it is as sure as the calculated order and structure."}, "notes": ["The remaining notes are on the crystal's structure and ground state.", "r²SCAN can give a metal moments that are too large, or that the real one lacks, and can choose the wrong order.", "r²SCAN puts the magnetic metals Cr, Fe and Co too low in energy beside many of their compounds, so this crystal's energy above the hull may be too high."], "structure": {"cell": {"a": 6.604, "b": 4.069, "c": 9.204, "beta": 111.35}, "sites": [["Sr", "2e", 0.1756, 0.25, 0.3792], ["Sr", "2e", 0.7534, 0.25, 0.9697], ["Fe", "2e", 0.2324, 0.25, 0.7521], ["Ge", "2e", 0.6204, 0.25, 0.2988], ["N", "2e", 0.0266, 0.25, 0.8299]], "relaxed_in": "r²SCAN", "starting_structure": "a calculated one from the Alexandria database"}, "values": {"is_altermagnet": false, "largest_spin_moment_within_a_sphere_μB": 2.26}, "ground_state": {"method": "r²SCAN", "program": "dft", "energy_above_hull_meV_per_atom": 73, "magnetic_order": "antiferromagnetic"}, "notes_on_the_results": {"notes": ["In the calculated order, spins are parallel out to 4.07 Å, and opposed in all of the Fe–Fe pairs at 4.97 Å and in all at 5.07 Å. The real crystal's pattern can be another.", "It isn't an altermagnet, since an inversion takes one spin's atoms to the other's, which makes the two spins' bands the same at every k-point. None of the orders that were searched is one."]}}